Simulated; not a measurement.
{"formula": "Sr2Pt2Ag", "space_group": "Immm", "property": "orbital make-up of the electronic states", "method": {"name": "r²SCAN, with Löwdin's projections of the states", "program": "our DFT code", "known_error": "In our tests on 61 crystals, our DFT code and VASP agreed within 0.05 eV on a centre and 1 point on a share nine times in ten, but another choice of orbitals often changes a share by 10 to 60% of itself, and typically moves a centre by 0.1 eV, or by 0.3 for an early metal's d and 0.7 for a metal's p."}, "notes": ["Our DFT code projects the states on free atoms' orbitals, made orthogonal by Löwdin's method, and our own script averages over energy, so counts and shares are approximate.", "A shell's centre is the mean energy of the middle 80% of its filled states, over all its element's atoms, and its marks are the means around their 10% and 90% points. Its count includes its share of the bonds, so a formally empty shell has one too.", "Energies are from the Fermi level, and states are counted down to −12 eV. A shell may have gaps between its marks, so its centre is a mean and needn't be a level. Weight in a distant band can pull a mark far out, and the centre too.", "Densities of states are of both spins, and are converged to about 5%, except beside narrow peaks and in dips. Those at the Fermi level are averaged over about 0.1 eV, so beside a steep edge they take in its tail.", "The rest of the states lies in shells that aren't named, such as most elements' outer s, or in no orbital, as between the atoms. Most metals' empty p shells aren't projected on, so their neighbours' counts and shares take in part of that weight.", "The empty d shell of Sr is projected on for the shares, and not for the counts.", "The d shell of Sr is wide enough to take in part of the neighbours' states, so its weight at the Fermi level can be too high.", "These states are calculated without spin–orbit coupling, which would split Pt 5d."], "structure": {"cell": {"a": 4.625, "b": 5.772, "c": 8.994}, "sites": [["Sr", "4i", 0, 0, 0.3012], ["Pt", "4g", 0, 0.2669, 0], ["Ag", "2b", 0, 0.5, 0.5]], "relaxed_in": "r²SCAN", "starting_structure": "a calculated one from the Alexandria database"}, "values": {"filled_shells": {"Pt 5d": {"electrons_per_atom": 9.4, "centre_eV": -2.79, "lower_mark_eV": -4.3, "upper_mark_eV": -1.5}, "Ag 4d": {"electrons_per_atom": 9.9, "centre_eV": -4.92, "lower_mark_eV": -5.5, "upper_mark_eV": -3.3}}, "states_at_the_fermi_level_per_eV_per_atom": 0.31, "mean_states_per_eV_per_atom_in_ranges_from_the_fermi_level": {"−1.5 to 0 eV": 0.41, "−0.3 to 0 eV": 0.3, "0 to 0.3 eV": 0.34, "0 to 1.5 eV": 0.48}, "shares_at_the_fermi_level_percent": {"Sr 4d": 32, "Pt 5d": 25, "Ag 4d": 3, "the rest": 39}, "states_at_the_fermi_level_per_eV_per_atom_of_its_element": {"Sr 4d": 0.25, "Pt 5d": 0.2, "Ag 4d": 0.053}}, "ground_state": {"method": "r²SCAN", "program": "our DFT code", "energy_above_hull_meV_per_atom": 0, "magnetic_order": "none"}, "notes_on_the_results": {"notes": ["Within 1.5 eV of the Fermi level the density of states, per eV and atom and averaged over about 0.1 eV, is highest (1.06) at the lower end of that range. Within 1.5 eV of the Fermi level it is lowest (0.26) at −0.70 eV."]}, "run_times": {"this_property": ["Our DFT code, r²SCAN single point with density of states, 2 runs (5 atoms, 9×9×9 k-mesh, 16×16×16 k-mesh for the density of states): 19 to 21 s each on 16 vCPUs (AMD EPYC).", "Of these, the runs added for the analysis of the shells (methods run: r²SCAN) used 5.1 vCPU-minutes.", "Of these, the runs added for the analysis of the Fermi level (methods run: r²SCAN) used 5.6 vCPU-minutes.", "A calculation may also rest on runs that weren't added for it."]}}